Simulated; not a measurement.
{"formula": "ScIrGaAl4", "space_group": "P4/mmm", "property": "plasma frequency and Fermi velocity", "method": {"name": "r²SCAN", "program": "The DFT code and BoltzTraP2 26.3.1", "known_error": "In our tests on 28 metals, its plasma frequencies missed the measured ones by 13% in the median and were mostly too high, most of all in the magnets Fe and FeSn, at 1.7 and 2.6 times the measured."}, "notes": ["BoltzTraP2 interpolated the bands from 168 irreducible k-points. The sums over the Fermi surface are at 300 K, without spin–orbit coupling. The plasma frequency is Drude's, unscreened. All electrons are taken to have one mean free path λ, which isn't calculated. Correlations that make electrons heavier are left out."], "values": {"plasma_frequency_eV": 4.57, "rms_fermi_velocity_1e5_m_per_s": 7.32, "resistivity_times_mean_free_path_1e-16_ohm_m2": 17.5, "lowest_plasma_frequency_eV": 3.5, "highest_plasma_frequency_eV": 5.03, "resistivity_times_mean_free_path_along_best_axis_1e-16_ohm_m2": 14.6, "resistivity_times_mean_free_path_along_worst_axis_1e-16_ohm_m2": 29.0}, "structure": {"cell": {"a": 4.207, "c": 6.68}, "sites": [["Sc", "1a", 0, 0, 0], ["Ir", "1b", 0, 0, 0.5], ["Ga", "1c", 0.5, 0.5, 0], ["Al", "4i", 0, 0.5, 0.2976]], "relaxed_in": "r²SCAN", "starting_structure": "a calculated one from the Open Quantum Materials Database"}, "ground_state": {"method": "r²SCAN", "program": "dft", "energy_above_hull_meV_per_atom": 2, "magnetic_order": "none"}, "notes_on_the_results": {"notes": ["The plasma frequency is 5.03 eV in the ab plane and 3.50 along c, with a root mean square of 4.57. On their own k-mesh, these sums have 0.25 states per eV and atom at the Fermi level.", "The resistivity times λ is 14.6 × 10⁻¹⁶ Ω m² in the ab plane and 29.0 along c, with a harmonic mean of 17.5."]}, "run_times": {"this_property": ["r²SCAN single point with band energies, 2 runs (7 atoms, 384 k-points): 8 s (bands at 75 k-points) and 10 s (bands at 168 k-points) on 4 vCPUs (AMD EPYC).", "r²SCAN single point with band energies (7 atoms, 384 k-points, bands at 320 k-points): 8 s on 16 vCPUs (AMD EPYC).", "BoltzTraP2, band interpolation and Boltzmann transport, 2 runs (7 atoms, 4 bands): 6 s (168 irreducible k-points) and 7 s (75 irreducible k-points) on 4 vCPUs (AMD EPYC).", "Together these used 4.2 vCPU-minutes."]}}